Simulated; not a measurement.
{"formula": "YIn3Br6", "space_group": "P2_1/c", "property": "orbital make-up of the electronic states", "method": {"name": "r²SCAN+rVV10, with Löwdin's projections of the states", "program": "our DFT code", "known_error": "In our tests on 61 crystals, our DFT code and VASP agreed within 0.05 eV on a centre and 1 point on a share nine times in ten, but another choice of orbitals often changes a share by 10 to 60% of itself, and typically moves a centre by 0.1 eV, or by 0.3 for an early metal's d and 0.7 for a metal's p."}, "notes": ["Our DFT code projects the states on free atoms' orbitals, made orthogonal by Löwdin's method, and our own script averages over energy, so counts and shares are approximate.", "A shell's centre is the mean energy of the middle 80% of its filled states, over all its element's atoms, and its marks are the means around their 10% and 90% points. Its count includes its share of the bonds, so a formally empty shell has one too.", "Energies are from the valence-band top, and states are counted down to −17 eV. A shell may have gaps between its marks, so its centre is a mean and needn't be a level. Weight in a distant band can pull a mark far out, and the centre too.", "The shares of the highest filled and the lowest empty state are means over any states that are degenerate with them. Those within 0.3 eV can differ, since a flatter band nearby can outweigh that state.", "The rest of the states lies in shells that aren't named, such as most elements' outer s, or in no orbital, as between the atoms. Most metals' empty p shells aren't projected on, so their neighbours' counts and shares take in part of that weight.", "The d shell of Y is wide enough to take in part of the neighbours' states, so its weight in the filled states can be too high.", "These states are calculated without spin–orbit coupling, which would split Br 4p and In 5p.", "The remaining notes are on the crystal's structure and ground state.", "The gap of a halide in r²SCAN+rVV10 is typically 25 to 35% too narrow, by our tests."], "values": {"filled_shells": {"Y 4d": {"electrons_per_atom": 1.7, "centre_eV": null, "lower_mark_eV": null, "upper_mark_eV": -1.2}, "In 5s": {"electrons_per_atom": 1.9, "centre_eV": -2.23, "lower_mark_eV": -4.5, "upper_mark_eV": -0.2}, "In 5p": {"electrons_per_atom": 0.8, "centre_eV": null, "lower_mark_eV": null, "upper_mark_eV": -1.5}, "Br 4p": {"electrons_per_atom": 5.4, "centre_eV": -2.37, "lower_mark_eV": -3.8, "upper_mark_eV": -1.1}}, "shares_within_0.3_eV_of_the_valence_band_top_percent": {"In 5s": 47, "Br 4p": 46, "In 5p": 3, "Y 4d": 2, "the rest": 2}, "shares_within_0.3_eV_of_the_conduction_band_bottom_percent": {"In 5p": 68, "Y 4d": 15, "Br 4p": 7, "In 5s": 2, "the rest": 9}, "shares_of_the_highest_filled_state_percent": {"Br 4p": 53, "In 5s": 42, "In 5p": 2, "the rest": 2}, "shares_of_the_lowest_empty_state_percent": {"In 5p": 53, "Y 4d": 31, "In 5s": 4, "Br 4p": 3, "the rest": 8}}, "structure": {"cell": {"a": 7.279, "b": 8.685, "c": 12.313, "beta": 119.36}, "sites": [["Y", "2a", 0, 0, 0], ["In", "2d", 0.5, 0, 0.5], ["In", "4e", 0.3087, 0.0927, 0.761], ["Br", "4e", 0.0798, 0.069, 0.2408], ["Br", "4e", 0.2232, 0.7243, 0.0791], ["Br", "4e", 0.3663, 0.1559, 0.0431]], "relaxed_in": "r²SCAN+rVV10", "starting_structure": "a calculated one from the Open Quantum Materials Database"}, "ground_state": {"method": "r²SCAN+rVV10", "program": "our DFT code", "energy_above_hull_meV_per_atom": 32, "magnetic_order": "none"}, "notes_on_the_results": {"notes": ["Part of Y 4d lies far down, among the s bands, which pull its lower mark down to −13.5 eV, and can pull its centre too, which comes out at −3.81 eV, so neither is given as a value.", "Part of In 5p lies far down, among the s bands, which pull its lower mark down to −14.6 eV, and can pull its centre too, which comes out at −4.44 eV, so neither is given as a value."]}, "run_times": {"this_property": ["Our DFT code, r²SCAN+rVV10 single point with density of states (20 atoms, 36 k-points, 336-point k-mesh for the density of states): 2.1 min on 16 vCPUs (Intel Xeon)."]}}